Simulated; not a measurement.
{"formula": "In3GaP4", "space_group": "P-43m", "property": "Seebeck coefficient against doping and temperature", "of": {"carriers": "electrons"}, "method": {"name": "Boltzmann equation at a constant relaxation time, on HSE06's bands with spin–orbit coupling, as our own script fitted them to its levels and r²SCAN's", "program": "The DFT code and BoltzTraP2 26.3.1"}, "notes": ["BoltzTraP2 interpolated the bands from 127 k-points that symmetry leaves distinct, and misses further points near the edges by about 1 meV.", "Each mass is that of one parabolic band with as many electrons and the same conductivity or Seebeck coefficient.", "While one sign of carrier conducts, the coefficient depends on how the relaxation time changes with energy, and not on its length. The second set of values has scattering in proportion to the density of states, which in doped crystals missed measurements by more, nearly always falling short, and sometimes had the wrong sign.", "Doping only moves the Fermi level in the static crystal's bands, which is crude at 10²¹ per cm³. Phonon drag and polarons are left out, and whether the crystal can be so doped or so heated isn't calculated.", "The remaining notes are on the crystal's structure and ground state.", "The gap in r²SCAN is typically 20 to 30% too narrow, by our tests."], "caution": "Some of these results are doubtful; see the notes after them.", "structure": {"cell": {"a": 5.792}, "sites": [["In", "3c", 0, 0.5, 0.5], ["Ga", "1a", 0, 0, 0], ["P", "4e", 0.2388, 0.2388, 0.2388]], "relaxed_in": "r²SCAN", "starting_structure": "a calculated one from the Alexandria database"}, "values": {"net_doping_per_cm3": [1e+18, 1e+19, 1e+20, 1e+21], "seebeck_coefficient_microvolt_per_K": {"300 K": [-204, -68, -35, null], "600 K": [-301, -139, -71, null], "900 K": [-379, -206, -110, null]}, "seebeck_coefficient_with_scattering_by_density_of_states_microvolt_per_K": {"300 K": [-155, -30, 0, null], "600 K": [-233, -64, 3, null], "900 K": [-287, -104, 0, null]}, "conductivity_over_relaxation_time_1e18_per_ohm_m_s": {"300 K": [0.26, 2.3, 14, null], "600 K": [0.24, 2.1, 13, null], "900 K": [0.2, 1.9, 12, null]}, "undoped_seebeck_coefficient_microvolt_per_K": {"900 K": -519}, "undoped_seebeck_coefficient_with_scattering_by_density_of_states_microvolt_per_K": {"900 K": -834}, "undoped_conductivity_over_relaxation_time_1e18_per_ohm_m_s": {"900 K": 0.00037}, "undoped_carriers_of_each_sign_per_cm3": {"900 K": 1500000000000000.0}, "fermi_level_above_the_conduction_band_bottom_eV": {"300 K": [0.02, 0.15, 0.42, null], "600 K": [-0.04, 0.13, 0.4, null], "900 K": [-0.13, 0.08, 0.38, null]}, "conductivity_mass_in_electron_masses": {"300 K": [0.11, 0.12, 0.21, null], "600 K": [0.12, 0.13, 0.21, null], "900 K": [0.14, 0.15, 0.23, null]}, "seebeck_mass_in_electron_masses": {"300 K": [0.1, 0.11, 0.25, null], "600 K": [0.11, 0.13, 0.26, null], "900 K": [0.14, 0.16, 0.29, null]}, "highest_power_factor_over_relaxation_time_1e10_W_per_m_K2_s": {"300 K": 1.7, "600 K": 7.4, "900 K": 20}, "doping_at_that_power_factor_per_cm3": {"300 K": 2e+20, "600 K": 2e+20, "900 K": 2e+20}, "seebeck_coefficient_at_that_power_factor_microvolt_per_K": {"300 K": -30, "600 K": -61, "900 K": -96}, "with_a_coefficient_of_at_least_100_microvolt_per_K": {"highest_power_factor_over_relaxation_time_1e10_W_per_m_K2_s": {"300 K": 1.2, "600 K": 5.2, "900 K": 17}, "doping_at_that_power_factor_per_cm3": {"300 K": 3e+18, "600 K": 3e+19, "900 K": 2e+20}, "seebeck_coefficient_at_that_power_factor_microvolt_per_K": {"300 K": -134, "600 K": -100, "900 K": -100}}, "gap_of_these_bands_eV": 1.55}, "ground_state": {"method": "r²SCAN", "program": "dft", "energy_above_hull_meV_per_atom": 19, "magnetic_order": "none"}, "notes_on_the_results": {"notes": ["The bands are r²SCAN's, corrected by a fit to HSE06's own levels at 44 k-points. Near the edges the fit misses a point that is left out of it by about 2 meV, on average.", "The bands have a gap of 1.55 eV, against a gap of 1.19 eV in r²SCAN with spin–orbit coupling.", "Within 0.3 eV of their bottom, the conduction bands have minima at Γ (one valley) and at R (one valley, 0.25 eV higher). Valleys with a barrier of under 15 meV between them count as one.", "The undoped values hang on the gap, and the coefficient above all on the assumption that electrons and holes have the same relaxation time. At 900 K they hold only for a perfect crystal, since a real one's defects can outnumber so few carriers. At 900 K the coefficient can be tens of μV/K off, since the sums count no state over 18 kT from the Fermi level. At 300 and 600 K the gap is too wide for the sums to give them.", "A null Seebeck coefficient at one doping is where the Fermi level would lie over 0.5 eV beyond the gap, which wasn't calculated.", "The highest power factor is sought among the dopings of 10¹⁷ to 10²¹ per cm³ that give the coefficient the carriers' own sign, and leave the Fermi level within 0.5 eV of the gap. At 300, 600 and 900 K it is still rising at one of those limits. At 300, 600 and 900 K its coefficient is under 100 μV/K in size, so the carriers' own conduction of heat would leave a poor thermoelectric."], "on_the_method": {"known_error": "In our only tests with gaps over 1 eV in r²SCAN, on three oxides and TiCoSb, whose gaps reach 2.2 eV, it fell short of all 14 measured coefficients, typically by a third."}}, "run_times": {"this_property": ["r²SCAN+SOC single point with band energies, 3 runs (8 atoms, 54 k-points): from 12 s (bands at 8 k-points) to 23 s (bands at 19 k-points) on 4 vCPUs (AMD EPYC), summing to 50 s.", "r²SCAN+SOC single point with band energies, 2 runs (8 atoms, 54 k-points, bands at 69 k-points): 14 to 21 s each on 16 vCPUs (AMD EPYC).", "Gaussian-process model of a hybrid's correction to the bands, 3 runs: 2 s each on 4 vCPUs (AMD EPYC), summing to 6 s.", "HSE06+SOC single point with band energies, 2 runs (8 atoms, 32 k-points, light settings): 2.5 min (bands at 21 k-points) and 2.9 min (bands at 17 k-points) on 16 vCPUs (AMD EPYC).", "BoltzTraP2, band interpolation and Boltzmann transport (8 atoms, 18 bands, 127 irreducible k-points): 12 s on 4 vCPUs (AMD EPYC).", "BoltzTraP2, band interpolation and search for valleys (8 atoms, 18 bands, 127 irreducible k-points): 10 s on 4 vCPUs (AMD EPYC).", "Together these used 1.7 vCPU-hours."]}}